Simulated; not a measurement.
{"formula": "Cs3AcBi2Te6", "space_group": "C2/m", "property": "Bader charges", "method": {"name": "r²SCAN+rVV10, with Bader's analysis of the density", "program": "our DFT code", "known_error": "In our tests on over 100 crystals, our DFT code's and VASP's mean charges of an element differed by 0.01 e in the median, and by about 0.3 e at most, in perchlorates, where our DFT code's match a calculation with all the electrons."}, "notes": ["A Bader charge is not an oxidation state: in a salt it's usually smaller, and in an alloy it also counts how the atoms share the space.", "Our own script averages the atoms' charges, and gives any maximum of the density on a bond between two like atoms of a non-metal or metalloid to those atoms.", "The values leave out spin–orbit coupling.", "The remaining notes are on the crystal's structure and ground state.", "Without spin–orbit coupling, the gap in r²SCAN+rVV10 of a compound of Pb, Bi or Po can be far wider than the real one, as it is in PbTe and Bi₂Te₃.", "With spin–orbit coupling a gap in r²SCAN+rVV10 is usually too narrow, so it needn't be nearer the real one than the gap without."], "structure": {"cell": {"a": 8.106, "b": 14.039, "c": 9.3, "beta": 106.94}, "sites": [["Cs", "2a", 0, 0, 0], ["Cs", "4g", 0, 0.3384, 0], ["Bi", "4h", 0, 0.1671, 0.5], ["Ac", "2d", 0, 0.5, 0.5], ["Te", "4i", 0.217, 0, 0.6965], ["Te", "8j", 0.2409, 0.3258, 0.6991]], "relaxed_in": "r²SCAN+rVV10", "starting_structure": "a calculated one from the Alexandria database"}, "values": {"mean_charges_e": {"Cs": 0.75, "Bi": 0.9, "Ac": 1.91, "Te": -1.0}, "mean_basin_volumes_Å3": {"Cs": 41.2, "Bi": 27.2, "Ac": 28.0, "Te": 49.9}}, "ground_state": {"method": "r²SCAN+rVV10", "program": "our DFT code", "energy_above_hull_meV_per_atom": 10, "magnetic_order": "none"}, "run_times": {"this_property": ["Our DFT code, r²SCAN+rVV10 single point with Bader charges (12 atoms, 96 k-points): 37 s on 16 vCPUs (Intel Xeon)."]}}